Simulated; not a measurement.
{"formula": "CsAgSe4", "space_group": "P2_12_12_1", "property": "band gap", "method": {"name": "HSE06, without phonons or spin–orbit coupling, but for the values that name the coupling", "program": "dft", "known_error": "In our tests on 80 compounds of Cu or Ag, HSE06 missed the measured gap by 0.35 eV on average, and was usually too narrow."}, "notes": ["HSE06's band edges were sought on its k-mesh, at points where the ground state's bands lie at or near their edges, and where its own levels pointed to a narrower gap. So a place that symmetry doesn't fix is usually taken from those bands, and is only rough.", "Coordinates of k are in the reciprocal axes of the conventional cell."], "structure": {"cell": {"a": 5.807, "b": 9.018, "c": 13.744}, "sites": [["Cs", "4a", 0.1573, 0.0571, 0.3334], ["Ag", "4a", 0.0478, 0.1276, 0.0592], ["Se", "4a", 0.1012, 0.5758, 0.9254], ["Se", "4a", 0.1276, 0.6891, 0.612], ["Se", "4a", 0.1431, 0.3617, 0.8242], ["Se", "4a", 0.21, 0.862, 0.0968]], "relaxed_in": "r²SCAN+rVV10", "starting_structure": "a measured one from the Crystallography Open Database"}, "values": {"band_gap_eV": 2.06, "gap_type": "indirect", "valence_top_at": "zone-boundary point k = (0.5, 0.5, 0)", "conduction_bottom_at": "near k = (0.45, 0, 0)", "least_direct_gap_eV": 2.11, "least_direct_gap_at": "near k = (0.45, 0, 0)", "band_gap_with_spin_orbit_eV": 2.05}, "measured": ["Measured: band gap 1.63 eV (optical diffuse reflectance)."], "ground_state": {"method": "r²SCAN+rVV10", "program": "dft", "energy_above_hull_meV_per_atom": 0, "band_gap_eV": 1.46, "magnetic_order": "none"}, "notes_on_the_results": {"notes": ["The gap with spin–orbit coupling is HSE06's, less the 0.01 eV that the coupling takes from the gap in r²SCAN on this structure."]}, "run_times": {"this_property": ["HSE06 single point with band energies (24 atoms, 16 k-points, bands at 6 k-points): 90 s on 32 vCPUs (AMD EPYC).", "r²SCAN single point (24 atoms, 12 k-points): 22 s on 4 vCPUs (Intel Xeon).", "r²SCAN single point (24 atoms, 60 k-points): 20 s on 16 vCPUs (AMD EPYC).", "r²SCAN single point with band energies, 3 runs (24 atoms, 12 k-points): from 37 s (bands at 30 k-points) to 61 s (bands at 82 k-points) on 16 vCPUs (AMD EPYC), summing to 2.5 min.", "r²SCAN+SOC single point with band energies (24 atoms, 12 k-points, with a search for the band edges over many further k-points): 5.7 min on 16 vCPUs (AMD EPYC).", "Together these used 3.1 vCPU-hours.", "Of these, the runs added for a study of the band edges with spin–orbit coupling (methods run: r²SCAN, r²SCAN+SOC) used 2.3 vCPU-hours.", "A calculation may also rest on runs that weren't added for it."]}}